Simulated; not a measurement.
{"fragment": "RhCl(CO)2", "formula": "RhC2O2Cl", "covered_by": "I*, 12 in the cell, or 7.6 a nm²", "face": "MnP-type RhSi(011)", "about": "Part of a network of reactions for the thermal atomic layer deposition of RhSi on itself. The slab was cut from the crystal at rev-vdW-DF2's lattice (a = 5.570, b = 3.107, c = 6.393 Å), and is 7.0 Å thick, with its lowest 50% of atoms held and Si outermost. In rev-vdW-DF2 it had the lowest surface energy of 38 endings of 9 low-index faces that aren't polar, each in its smallest cell, at chemical potentials midway between those of the film's equilibria with its two neighbouring solids. In rev-vdW-DF2's tests of this slab with Cl, CO and an adatom, a finer k-mesh than the energies' moved an energy of adsorption by up to 0.02 eV (1.2%), and more held layers by 0.05 eV (3.8%), where the percentages are of those energies' mean size. The film is taken to be this form of the crystal, though it may grow in another, or be amorphous.", "method": "Plane-wave PAW DFT in our DFT code. rev-vdW-DF2 made the structures and vibrations, from starts that learned potentials proposed, and r²SCAN+rVV10, optB88-vdW and RPBE are single points on those structures. optB88-vdW is close kin to rev-vdW-DF2, so their agreement shows little. RPBE has no dispersion, so it binds large fragments too weakly, to the slab and to each other. A star marks what is adsorbed. Energies are electronic, with no zero-point energy unless they say so. PET-MAD ran with D3 dispersion. The slab is Rh48Si48, with its lowest 48 atoms held, in a cell of 1.58 nm² by 27.5 Å, with a dipole correction. Its k-mesh is 2×2 shifted for structures and 2×2 shifted for energies, which are extrapolated from a Gaussian smearing of 0.2 eV. Each energy had a search for lower electronic states. rev-vdW-DF2's also tested for a magnet, and the other methods have spin only where it found one. In a bond or a structure the slab's atoms are marked (s) and the layer's (l), and z is from the slab's highest atom under the layer alone. Atoms count as bonded within 1.22 times the sum of their covalent radii plus 0.1 Å, and hollows of different stacking aren't told apart. Wavenumbers are with the slab held still, so by the reduced mass the stretch of a bond to one of its atoms is too low, by up to about half where that atom is much the lighter. The layer is held still too, so the stretch of a heavy atom's bond to one of its light atoms can be several times too low. The layer's copies are spectators, and whatever the equation names is added to them. Every structure has that same count, which stay whole on the slab but are arranged anew, and its energy is taken against the layer alone, as its own search arranged it, which needn't be the lowest way. What is added can squeeze the spectators into the rest of a small cell, which can cost more than on a wide face at this coverage. Only a metal atom that is added, bare or in a complex, may bond to spectators, and not if one of its ligands is their like. Any other bond to one counts as another species, and so as another step. Whether such a layer would form, or last at a process's temperature, isn't tested here.", "the_layer_alone_in_rev-vdW-DF2": {"copies_by_their_bonds": {"I to 2 Rh and 1 Si": 8, "I to 1 Si": 4}}, "known_errors": ["Against 9 binding energies of H, O and small molecules on Ru, Rh and Ir, derived from measurements, the mean absolute error was 0.33 eV (29% of the mean size) in rev-vdW-DF2, 0.49 (43%) in r²SCAN+rVV10, 0.33 (29%) in optB88-vdW and 0.29 (25%) in RPBE. In rev-vdW-DF2, all of them were too strong. RPBE's error is mostly that of NH₃ and two alkanes, which it binds too weakly or not at all. In rev-vdW-DF2, 7 differences between them of over 0.2 eV (0.61 on average) were 25% off, and 100% had the right sign. So rev-vdW-DF2 missed our pass mark (0.2 eV and 25%, with differences under 50% off and 85% right in sign). Trends between faces are barely tested. No measured case had a halogen, a precursor or a large ligand, or was on Mo or a compound.", "In all 26 whole reactions that were checked against tabulated enthalpies (of metal halides, carbonyls and RuO₄), all four methods put the way from the gaseous precursor to the film too far uphill, by a mean 1.6 to 1.9 eV a molecule (47% to 57% of the mean size). Their spread doesn't show this error, and how it's shared among the steps is unknown.", "That check is of clean faces. Among spectators only two values were checked, water's binding among O on Ru and CO's barrier to burning among O on Rh (with 0.44 of a layer, against the measured 0.5), and the mean absolute error was 0.18 eV (20% of the mean size) in rev-vdW-DF2, 0.33 (37%) in r²SCAN+rVV10, 0.18 (21%) in optB88-vdW and 0.27 (30%) in RPBE. These are too few for a pass.", "A lower arrangement may exist. A fragment that is no step's reactant has seldom had such a start.", "Of 161 random states and tops on covered faces, a search twice as long from another seed found one lower by over 0.1 eV for 29 (18%), by 1.12 eV at most, and only a higher one for 25. It found one for 1 of the 2 that had none.", "In 14 random cases with no spin in the narrower cells, VASP's r²SCAN+rVV10 gave the saddles' heights over their two ends within 0.008 eV of this program's on average (1.0% of their mean size), and 0.04 eV at worst."], "search": "The learned potential PET-MAD relaxed 56 starts, and then 32 changes to the lowest. The starts brought the free molecule down onto the layer or into a hole in it, or took its poses from the clean face, so a lower form may lie behind a barrier. Some were set aside, as two spectators came within bonding distance (14 starts); a spectator rose out of contact with the slab (1 start). Another learned potential relaxed the lowest again. DFT relaxed 5 of the proposed structures.", "reaction": "RhCl(CO)2(g) → RhCl(CO)2*", "its_energy_eV": {"covered": {"rev-vdW-DF2": -1.31, "r²SCAN+rVV10": -1.42, "optB88-vdW": -1.44, "RPBE": -0.32, "range": "1.12 eV, 100% of their mean size (0.13 eV without RPBE)", "signs": "agree"}, "clean": {"rev-vdW-DF2": -3.52, "r²SCAN+rVV10": -3.83, "optB88-vdW": -3.46, "RPBE": -2.0}}, "rise_from_the_clean_face_eV": {"rev-vdW-DF2": 2.22, "r²SCAN+rVV10": 2.41, "optB88-vdW": 2.02, "RPBE": 1.67, "range": "0.74 eV, 36% of their mean size (0.39 eV without RPBE)", "signs": "agree"}, "entrance": "PET-MAD pressed the molecule through the layer onto the slab and lifted it off in several ways, and DFT relaxed only the highest point of the lowest one or two, with the height of its centre held and springs that keep its bonds from stretching far, which can raise it. A point whose layer then moved by over 0.8 Å is passed over, so the easiest way in may be lower. It lay 6.3 Å from the slab, and at -0.14 eV against the free molecule in rev-vdW-DF2. So no clear barrier over the gas was seen, but the potential may hide one further in.", "in_rev-vdW-DF2": {"bonded": "it lies clear of the slab; Rh to a spectator's I (×2)", "bonded_on_the_clean_face": "Rh to 4 Rh and 2 Si; C to 1 Rh (×2); Cl to 1 Si", "bonds_to_the_slab_Å": "none, and the nearest contact is 4.30 Å", "own_bonds_Å": {"Rh1–C2": 1.85, "C2–O3": 1.15, "Rh1–C4": 1.85, "C4–O5": 1.15, "Rh1–Cl6": 2.34}, "bader_charge_e": -0.18, "bader_charges_e": {"Rh1": 0.51, "C2": 1.05, "O3": -1.09, "C4": 0.98, "O5": -1.11, "Cl6": -0.53}, "work_function_eV": {"the_layer_alone": 4.93, "with_it": 5.21}, "wavenumbers_cm-1": "27 38 51 65 73 80 100 103 129 314 412 427 466 477 502 576 1992 2059", "to_the_nearest_spectators_Å": ["Rh1–I(l) 2.76", "Rh1–I(l) 3.13", "C4–I(l) 3.46"], "structure_Å": "Rh1 0.00 0.00 4.17; C2 1.50 -0.19 5.23; O3 2.44 -0.30 5.88; C4 -0.52 -1.75 4.50; O5 -0.84 -2.81 4.82; Cl6 0.54 2.27 4.11; I(l) -2.33 0.34 2.73; I(l) 1.43 -0.50 1.43; I(l) -1.12 -3.11 1.37"}, "notes": ["RhCl(CO)2* is bound differently on the clean face (Rh to 4 Rh and 2 Si; C to 1 Rh (×2); Cl to 1 Si), so the two faces' values are of unlike states."], "doubts": ["Some of these results are doubtful; see the notes after them."], "notes_on_the_results": {"doubts": ["On PET-MAD 30 of 112 starts of RhCl(CO)2* on the clean face broke up, so it may split as it lands. Its state is only the lowest that stayed whole."]}, "run_times": ["a search for a fragment's layers with the learned potential PET-MAD (116 atoms): 2,621 s on 16 vCPUs (AMD EPYC).", "anneals by molecular dynamics, and relaxations with a learned potential, and not DFT (108 atoms): 114 s on one shared H100.", "relaxations with a learned potential, and not DFT, 2 runs (108 to 114 atoms): 2 s each on one shared H100.", "rev-vdW-DF2 relaxation of a slab in our DFT code, 7 runs (108 to 114 atoms): 125 to 403 s each on 16 vCPUs (AMD EPYC).", "rev-vdW-DF2 single point on a slab in our DFT code, with a search for lower electronic states, 7 runs (108 to 114 atoms): 40 to 1,383 s each on 16 vCPUs (AMD EPYC, Intel Xeon).", "a search for a fragment's poses with the learned potential PET-MAD (102 atoms): 1,365 s on 16 vCPUs (AMD EPYC).", "a search for a fragment's poses among spectators with the learned potential PET-MAD (114 atoms): 1,008 s on 16 vCPUs (Intel Xeon).", "r²SCAN+rVV10 single point on a slab in our DFT code, with a search for lower electronic states, 4 runs (108 to 114 atoms): 190 to 592 s each on 16 vCPUs (AMD EPYC, Intel Xeon).", "optB88-vdW single point on a slab in our DFT code, with a search for lower electronic states, 4 runs (108 to 114 atoms): 73 to 129 s each on 16 vCPUs (AMD EPYC, Intel Xeon).", "RPBE single point on a slab in our DFT code, with a search for lower electronic states, 4 runs (108 to 114 atoms): 34 to 56 s each on 16 vCPUs (AMD EPYC, Intel Xeon).", "rev-vdW-DF2 force constants of an adsorbate by finite differences in our DFT code (114 atoms): 1,069 s on 16 vCPUs (AMD EPYC).", "rev-vdW-DF2 relaxation with a molecule's height held in our DFT code, with the learned potential PET-MAD choosing the steps, 2 runs (114 atoms): 489 to 577 s each on 16 vCPUs (Intel Xeon)."]}